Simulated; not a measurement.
{"formula": "RhIr2Zn8", "space_group": "Immm", "property": "Bader charges", "method": {"name": "r²SCAN, with Bader's analysis of the density", "program": "our DFT code", "known_error": "In our tests on over 100 crystals, our DFT code's and VASP's mean charges of an element differed by 0.01 e in the median, and by about 0.3 e at most, in perchlorates, where our DFT code's match a calculation with all the electrons."}, "notes": ["Sites are numbered by element in the order of the structure's list, and are given only where an element's atoms differ by 0.05 e or more.", "A Bader charge is not an oxidation state: in a salt it's usually smaller, and in an alloy it also counts how the atoms share the space.", "Our own script averages the atoms' charges, and gives any maximum of the density on a bond between two like atoms of a non-metal or metalloid to those atoms.", "Electrons between the atoms, as in an electride, count as an atom's unless the density has a maximum there.", "The values leave out spin–orbit coupling."], "structure": {"cell": {"a": 4.125, "b": 6.834, "c": 11.02}, "sites": [["Rh", "2a", 0, 0, 0], ["Ir", "4i", 0, 0, 0.2865], ["Zn", "4h", 0, 0.1846, 0.5], ["Zn", "4j", 0.5, 0, 0.1421], ["Zn", "8l", 0, 0.2994, 0.1446]], "relaxed_in": "r²SCAN", "starting_structure": "a calculated one from the Alexandria database"}, "values": {"mean_charges_e": {"Rh": -0.71, "Ir": -1.1, "Zn": 0.36}, "charges_of_unlike_sites_e": {"Zn1": 0.28, "Zn2": 0.41, "Zn3": 0.38}, "mean_basin_volumes_Å3": {"Rh": 17.6, "Ir": 20.3, "Zn": 12.1}}, "ground_state": {"method": "r²SCAN", "program": "our DFT code", "energy_above_hull_meV_per_atom": 49, "magnetic_order": "none"}, "run_times": {"this_property": ["Our DFT code, r²SCAN single point with Bader charges (11 atoms, 576 k-points): 31 s on 4 vCPUs (AMD EPYC)."]}}